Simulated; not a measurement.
{"formula": "Eu2PdSi3", "space_group": "P6/mmm", "property": "Mössbauer parameters", "of": {"nucleus": "151Eu"}, "method": {"name": "r²SCAN", "program": "dft", "known_error": "In our tests its isomer shifts missed 26 measured ones by 1.3 mm/s on average, of a range of 14."}, "notes": ["The parameters are for atoms at rest. Velocities are for the γ ray of 21.54 keV. The coupling is eQVzz, for the ground level's tabulated quadrupole moment Q of +903 mb (Stone, IAEA, INDC(NDS)-0833, 2021). A site's number counts its element's sites in the structure's order.", "The isomer shift is against EuF₃, from the density at the nucleus by a straight line that is fitted to the measured shifts of 26 sites. It spreads the shifts of Eu(II) about half as widely again as they are measured. For Eu(III) it has held only in oxides and a fluoride. Beside Cl and Br, r²SCAN left that ion partly divalent, and its shift 4 mm/s too low. We haven't compared this nucleus's calculated couplings with measured ones.", "Spin–orbit coupling is left out, which can move the gradients at and beside Eu. In our tests it moved some heavy elements' by next to nothing, and Bi's in Bi₂Se₃ by over half.", "The gradients are those of the magnetic state, whose order, uneven filling of the orbitals or slight distortion can give a site a gradient or an asymmetry that the structure's symmetry forbids.", "In a metal, Eu that is really trivalent or of intermediate valence can come out too nearly divalent, with a shift that is several mm/s too low.", "The remaining notes are on the crystal's structure and ground state.", "r²SCAN puts Eu's filled 4f levels too high, which narrows the gap of a compound of divalent Eu or closes it, and its volume can be 5% too small.", "r²SCAN can choose the wrong magnetic order in a metal."], "caution": "The crystal's structure or ground state is in some doubt; see the notes after the results.", "values": {"sites": {"Eu1": {"isomer_shift_mm_per_s": -7.9, "quadrupole_coupling_mm_per_s": 0.14, "Vzz_1e21_V_per_m2": 0.114, "asymmetry": 0, "Vzz_axis": "along c"}, "Eu2": {"isomer_shift_mm_per_s": -7.9, "quadrupole_coupling_mm_per_s": -5.88, "Vzz_1e21_V_per_m2": -4.68, "asymmetry": 0.46, "Vzz_axis": "along c"}}, "mean_isomer_shift_mm_per_s": -7.9}, "structure": {"cell": {"a": 8.283, "c": 4.321}, "sites": [["Eu", "1a", 0, 0, 0], ["Eu", "3f", 0.5, 0, 0], ["Pd", "2d", "1/3", "2/3", 0.5], ["Si", "6m", 0.1647, 0.3294, 0.5]], "relaxed_in": "r²SCAN", "starting_structure": "a measured one from the Crystallography Open Database"}, "ground_state": {"method": "r²SCAN", "program": "dft", "energy_above_hull_meV_per_atom": 0, "magnetic_order": "ferrimagnetic"}, "notes_on_the_results": {"notes": ["No hyperfine field is given, since in our tests at Eu and Gd its contact part was 3 to 8 times the whole measured field.", "The remaining notes are on the crystal's structure and ground state.", "Learned potentials relaxed some other structures of this formula and put them higher, and DFT didn't calculate them, so one may still be lower."]}, "run_times": {"this_property": ["r²SCAN single point with electric field gradients, 2 runs (12 atoms, spin-polarised): 30 s (432 k-points) and 51 s (960 k-points) on 16 vCPUs (AMD EPYC)."]}}